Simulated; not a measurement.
{"formula": "Mg8V5O16", "space_group": "P1", "property": "magnetic ground state among collinear orders", "method": {"name": "r²SCAN+U (U = 1 eV on V)", "program": "dft", "known_error": "On oxides and halides with a U in our tests, it told rightly whether a magnet has a net moment or is an antiferromagnet in 158 of 184, missed measured ordered moments by 0.3 μB on average, and gave an order to 10 of 11 that really have none. Its competing phases and elements may have used one too. Put on one zero, their energies agreed within 0.13 meV per atom in nine of ten, but about one magnetic run in fifty ended in another state."}, "notes": ["The moments are spins alone, and a site's is that within a sphere whose radius is about 0.4 of its atom's shortest bond.", "A label such as V1 counts that element's sites, in the structure's order.", "In our tests on oxides, the gap in r²SCAN with a U missed measured ones by 0.5 eV on average, and was about as often too wide as too narrow."], "caution": "Some of these results are doubtful; see the notes after them.", "values": {"magnetic_order": "antiferromagnetic", "kind_of_order_is_decided_in_this_method": false, "net_moment_μB_per_formula_unit": 0.0, "site_moments_μB": {"V1": [0.93, -0.93], "V3": [1.45, -1.45], "V2": [1.36, -1.36], "V5": [1.5, -1.5], "V4": [1.5, -1.5]}, "list_of_orders": [{"order": "the ground state's order (spins opposed in none of the V1–V2 pairs at 2.86 Å, all of the V1–V4 pairs at 2.95 Å, all of the V1–V5 pairs at 2.97 Å, all of the V4–V5 pairs at 5.03 Å, none at 5.05 Å and none of the V1–V5 pairs at 5.09 Å)", "energy_meV_per_magnetic_atom": -14.0}, {"order": "spins opposed in none of the V1–V2 pairs at 2.86 Å, all of the V1–V4 pairs at 2.95 Å, all of the V1–V5 pairs at 2.97 Å, none of the V4–V5 pairs at 5.03 Å, none at 5.05 Å and none of the V1–V5 pairs at 5.09 Å", "energy_meV_per_magnetic_atom": -13.8}, {"order": "spins opposed in none of the V1–V2 pairs at 2.86 Å, all of the V1–V4 pairs at 2.95 Å, all of the V1–V5 pairs at 2.97 Å, none of the V4–V5 pairs at 5.03 Å, none at 5.05 Å and all of the V1–V5 pairs at 5.09 Å", "energy_meV_per_magnetic_atom": -13.6}, {"order": "spins opposed in all of the V1–V2 pairs at 2.86 Å, none of the V1–V4 pairs at 2.95 Å, all of the V1–V5 pairs at 2.97 Å, none of the V4–V5 pairs at 5.03 Å, all at 5.05 Å and all of the V1–V5 pairs at 5.09 Å", "energy_meV_per_magnetic_atom": -0.2}, {"order": "parallel spins", "energy_meV_per_magnetic_atom": 0}]}, "structure": {"cell": {"a": 5.954, "b": 5.962, "c": 10.108, "alpha": 73.96, "beta": 73.41, "gamma": 60.03}, "sites": [["Mg", "1a", 0, 0, 0], ["Mg", "1a", 0.0044, 0.4961, -0.0018], ["Mg", "1a", 0.2471, 0.2569, 0.2537], ["Mg", "1a", 0.3092, 0.3134, 0.5718], ["Mg", "1a", 0.4988, 0.5007, 1.0001], ["Mg", "1a", 0.5026, 0.9949, 0.0019], ["Mg", "1a", 0.6827, 0.6863, 0.4312], ["Mg", "1a", 0.7477, 0.7479, 0.747], ["V", "1a", -0.0041, 0.0006, 0.4975], ["V", "1a", 0.2422, 0.7433, 0.2563], ["V", "1a", 0.2612, 0.7476, 0.7459], ["V", "1a", 0.7363, 0.2589, 0.2487], ["V", "1a", 0.7473, 0.2571, 0.7514], ["O", "1a", 0.103, 0.1146, 0.6259], ["O", "1a", 0.128, 0.1206, 0.1256], ["O", "1a", 0.1118, 0.6636, 0.6261], ["O", "1a", 0.1408, 0.6276, 0.1256], ["O", "1a", 0.3324, 0.8933, 0.3754], ["O", "1a", 0.3762, 0.8554, 0.8775], ["O", "1a", 0.3895, 0.3712, 0.8752], ["O", "1a", 0.3649, 0.4, 0.3653], ["O", "1a", 0.6105, 0.6247, 0.6363], ["O", "1a", 0.622, 0.613, 0.127], ["O", "1a", 0.6201, 0.143, 0.1251], ["O", "1a", 0.6634, 0.1128, 0.6239], ["O", "1a", 0.8606, 0.3747, 0.8752], ["O", "1a", 0.8803, 0.8682, 0.8767], ["O", "1a", 0.8808, 0.3408, 0.3732], ["O", "1a", 0.8709, 0.9022, 0.3731]], "relaxed_in": "r²SCAN+U (U = 1 eV on V)", "starting_structure": "a calculated one from the Materials Project"}, "ground_state": {"method": "r²SCAN+U", "program": "dft", "energy_above_hull_meV_per_atom": 44}, "notes_on_the_results": {"notes": ["By their coarse meshes of k-points, the list's energies can be several meV off.", "The magnetic order is undecided, since the lowest states are too close to rank with confidence. One of them has a net moment of 1.0 μB per formula unit, and the values are for another. Spins are parallel out to 2.87 Å, and opposed in all of the V3–V5 pairs at 2.91 Å and in all of the V2–V4 pairs at 2.92 Å.", "This is the lowest state found from 44 collinear starts. The list's distances and energies, per V, are from rougher runs with fewer k-points, on the structure relaxed from parallel spins. With the two compared states relaxed and with the full k-points, this state lies 27 meV per V below parallel spins. The list leaves out further states, from −13.5 up.", "The electrons with a U may settle in several states, and this is the lowest that a search found in this cell."]}}